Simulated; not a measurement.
{"material": "amorphous Al₀.₉P₀.₁O₁.₆ on Ge", "family": "amorphous insulators on silicon, germanium and other cubic channels", "design": {"channel": "Ge", "host": "Al", "guest": "P", "share": 0.1, "nitrogen": 0}, "what": "one cell of amorphous Al₀.₉P₀.₁O₁.₆", "formula": "Al43O77P5", "method": "Quenched from the melt with the learned potential PET-MAD, which also gave the vibrations, and relaxed with its cell in r²SCAN (our DFT code). The gap with vibrations is from one snapshot, so its difference from the gap at rest is noisy. A gap is at Γ. It passes over one filled level for every 20 anions, and up to as many empty ones that are spread over fewer than ten atoms. Our DFT code is version 0.2.0, and VASP is version 6.6.1, in our patched build r10. PET-MAD gives forces in two ways, as the gradient of its energy and by a quicker direct prediction, which needn't agree with it. This cell was quenched with the gradient, and the glasses in the method's own check against measurements with the direct forces. The optical permittivity is from r²SCAN in VASP.", "check_against_measurements": {"summary": "This method failed its check, against internal photoemission from one group on 12 channels and photoemission from seven groups on silicon. Between channels, a change in the insulator's conduction edge over the channel's valence edge was 0.68 eV off (root mean square), where 0.5 was allowed and predicting no change gives 0.70. A change of insulator was 0.69 eV off for electrons, against 0.64, and 0.87 for holes, against 0.92. Without silica, both were about twice as far off as predicting no change. Against internal photoemission, the conduction edges of insulators other than silica lay 0.5 eV too low on silicon, on average, and 0.5 eV too high on germanium. Barriers for holes were 0.7 eV too high on average, and Al₂O₃'s and HfO₂'s on silicon 0.9 to 2.3 eV too high. Nine of the alloy channels weren't compared, SiGe among them. The channel's gap, which the barrier for electrons subtracts, is unchecked, as are the density, the permittivity and the bonds.", "properties": {}}, "caveats": ["By our own rule, a cell is partly crystallised if its cations' strongest Bragg peak is over half a perfect crystal's. Glassy ones have 0.15 to 0.4 of it, and some lie between.", "The hybrid's gaps of these glasses can miss those of real films by about 2 eV either way. Silica's is 9.9 eV against a measured 8.9 (Afanas'ev and Stesmans, 2000)."], "quench_ps": 13.8, "partly_crystallised": false, "density_g_cm3": 2.669, "optical_permittivity_zz": 2.475, "gap_ev": {"r2scan": 4.457, "hse06": 5.557, "dielectric_dependent_pbe0": 7.867, "dielectric_dependent_pbe0_with_vibrations": 7.486}, "cations": {"Al": {"anions_around": 4.302, "median_bond_angstrom": 1.792}, "P": {"anions_around": 4.0, "median_bond_angstrom": 1.535}}, "largest_force_left_ev_angstrom": 0.026, "structure_from_learned_potential": {"lattice_angstrom": [[11.712, 0.0, 0.0], [0.0, 11.712, 0.0], [0.0, 0.0, 11.712]], "sites_fractional": [["O", 0.2503, 0.2586, 0.4351], ["O", 0.1602, 0.6524, 0.3614], ["O", 0.9428, 0.3565, 0.1963], ["O", 0.3319, 0.0394, 0.816], ["Al", 0.2959, 0.4821, 0.7967], ["O", 0.5663, 0.5979, 0.7099], ["Al", 0.8764, 0.1765, 0.8835], ["O", 0.1291, 0.1148, 0.9184], ["Al", 0.5897, 0.2387, 0.9122], ["O", 0.3361, 0.4667, 0.3763], ["O", 0.4466, 0.6157, 0.4999], ["O", 0.1059, 0.6391, 0.0879], ["Al", 0.1201, 0.7885, 0.4455], ["O", 0.9184, 0.9481, 0.2951], ["Al", 0.3745, 0.7995, 0.0565], ["O", 0.0406, 0.8747, 0.9421], ["Al", 0.4677, 0.3179, 0.6464], ["Al", 0.8921, 0.7701, 0.596], ["Al", 0.894, 0.5574, 0.7818], ["Al", 0.0895, 0.3571, 0.1652], ["Al", 0.0727, 0.161, 0.7768], ["O", 0.8231, 0.6615, 0.6783], ["Al", 0.0904, 0.3911, 0.6405], ["Al", 0.1383, 0.2103, 0.3584], ["O", 0.1759, 0.8218, 0.7415], ["Al", 0.3041, 0.7539, 0.7932], ["Al", 0.0345, 0.8152, 0.8106], ["O", 0.8185, 0.8419, 0.4844], ["Al", 0.9025, 0.2062, 0.6201], ["O", 0.3554, 0.9377, 0.0292], ["O", 0.291, 0.7148, 0.1521], ["Al", 0.4482, 0.2178, 0.1346], ["O", 0.5786, 0.3378, 0.7715], ["O", 0.322, 0.0137, 0.6066], ["O", 0.4884, 0.2977, 0.5041], ["O", 0.015, 0.7025, 0.5312], ["Al", 0.8346, 0.8313, 0.3332], ["Al", 0.5267, 0.8867, 0.6673], ["O", 0.3856, 0.4397, 0.6643], ["O", 0.4269, 0.8143, 0.7422], ["O", 0.598, 0.538, 0.9805], ["O", 0.6888, 0.8218, 0.3181], ["Al", 0.1584, 0.7114, 0.2188], ["Al", 0.032, 0.0119, 0.9857], ["O", 0.3985, 0.0272, 0.3674], ["O", 0.9355, 0.867, 0.7047], ["O", 0.4021, 0.3126, 0.2444], ["O", 0.3065, 0.6195, 0.7246], ["O", 0.7945, 0.3468, 0.3533], ["O", 0.865, 0.546, 0.4489], ["O", 0.3288, 0.1679, 0.0522], ["Al", 0.387, 0.0573, 0.9576], ["Al", 0.6266, 0.687, 0.9968], ["O", 0.7492, 0.4833, 0.8008], ["O", 0.5134, 0.0358, 0.6937], ["O", 0.8753, 0.6135, 0.0633], ["O", 0.5022, 0.8717, 0.5169], ["O", 0.1095, 0.0387, 0.693], ["O", 0.5039, 0.9066, 0.2326], ["P", 0.5169, 0.0177, 0.3029], ["O", 0.0054, 0.2919, 0.3883], ["Al", 0.3826, 0.3172, 0.406], ["Al", 0.1924, 0.5091, 0.3898], ["P", 0.5536, 0.6184, 0.424], ["O", 0.9133, 0.109, 0.7428], ["Al", 0.9744, 0.9943, 0.6329], ["O", 0.9802, 0.6791, 0.8441], ["O", 0.6154, 0.0138, 0.3866], ["Al", 0.5887, 0.5031, 0.8262], ["O", 0.7403, 0.2446, 0.8775], ["O", 0.3613, 0.5046, 0.0987], ["O", 0.1772, 0.3852, 0.7626], ["O", 0.9915, 0.2742, 0.8499], ["O", 0.7923, 0.2974, 0.6327], ["O", 0.7098, 0.7192, 0.1253], ["O", 0.1178, 0.8393, 0.2896], ["P", 0.8136, 0.6465, 0.1705], ["O", 0.1723, 0.4579, 0.2409], ["Al", 0.6539, 0.846, 0.4748], ["Al", 0.175, 0.1707, 0.0621], ["Al", 0.326, 0.4406, 0.2277], ["Al", 0.7349, 0.3411, 0.7565], ["O", 0.5254, 0.3152, 0.0351], ["O", 0.643, 0.6907, 0.485], ["O", 0.6648, 0.8368, 0.6494], ["Al", 0.9999, 0.6155, 0.9806], ["Al", 0.9805, 0.5555, 0.5322], ["O", 0.3142, 0.717, 0.9397], ["Al", 0.4293, 0.5833, 0.6429], ["O", 0.1559, 0.2304, 0.2102], ["O", 0.5156, 0.7498, 0.0767], ["Al", 0.582, 0.7778, 0.2188], ["O", 0.9007, 0.0851, 0.5283], ["O", 0.9758, 0.4896, 0.6703], ["O", 0.4317, 0.4712, 0.8719], ["Al", 0.0875, 0.3925, 0.8961], ["Al", 0.3728, 0.9314, 0.4784], ["O", 0.5205, 0.6666, 0.3062], ["Al", 0.6832, 0.7051, 0.7217], ["O", 0.1281, 0.3228, 0.0263], ["O", 0.9019, 0.0804, 0.9869], ["P", 0.3902, 0.0765, 0.707], ["O", 0.5226, 0.1182, 0.2175], ["O", 0.8713, 0.1679, 0.2841], ["P", 0.901, 0.2932, 0.3046], ["O", 0.1127, 0.4732, 0.5107], ["Al", 0.7561, 0.4892, 0.3742], ["O", 0.762, 0.5469, 0.2335], ["O", 0.8906, 0.7203, 0.2472], ["O", 0.3835, 0.2052, 0.699], ["Al", 0.252, 0.6091, 0.0297], ["O", 0.0469, 0.2496, 0.6338], ["O", 0.0794, 0.0733, 0.3603], ["Al", 0.1864, 0.9246, 0.6245], ["Al", 0.9272, 0.0702, 0.383], ["O", 0.9701, 0.486, 0.908], ["O", 0.6787, 0.7231, 0.8678], ["O", 0.2552, 0.8417, 0.502], ["Al", 0.0667, 0.9724, 0.2479], ["O", 0.0611, 0.9116, 0.5292], ["O", 0.1037, 0.0339, 0.1186], ["O", 0.203, 0.5136, 0.9218], ["O", 0.522, 0.1143, 0.9355], ["O", 0.6089, 0.4999, 0.4089], ["Al", 0.4746, 0.4572, 0.0132]]}, "structure_after_r2scan": {"lattice_angstrom": [[11.327, -0.118, 0.067], [-0.118, 12.213, 0.075], [0.067, 0.075, 11.457]], "sites_fractional": [["O", 0.2464, 0.2542, 0.4407], ["O", 0.1717, 0.6555, 0.3629], ["O", 0.9311, 0.3477, 0.1997], ["O", 0.3295, 0.0405, 0.8132], ["Al", 0.2837, 0.4928, 0.8055], ["O", 0.5652, 0.5955, 0.7064], ["Al", 0.8603, 0.1646, 0.8825], ["O", 0.1198, 0.1161, 0.9187], ["Al", 0.5802, 0.2485, 0.908], ["O", 0.3331, 0.4617, 0.3774], ["O", 0.438, 0.6161, 0.4939], ["O", 0.1179, 0.6467, 0.0997], ["Al", 0.129, 0.7839, 0.4508], ["O", 0.9154, 0.9482, 0.2883], ["Al", 0.3854, 0.8119, 0.0523], ["O", 0.0366, 0.8779, 0.9505], ["Al", 0.4612, 0.3242, 0.6487], ["Al", 0.9117, 0.7706, 0.5999], ["Al", 0.8952, 0.5588, 0.7874], ["Al", 0.0817, 0.3544, 0.1684], ["Al", 0.0669, 0.1549, 0.7736], ["O", 0.8336, 0.6585, 0.674], ["Al", 0.0855, 0.3882, 0.6417], ["Al", 0.1285, 0.2076, 0.3662], ["O", 0.1776, 0.8251, 0.7462], ["Al", 0.307, 0.7537, 0.7899], ["Al", 0.0334, 0.8122, 0.8221], ["O", 0.8308, 0.8296, 0.4848], ["Al", 0.8991, 0.1983, 0.613], ["O", 0.3536, 0.9426, 0.0282], ["O", 0.3074, 0.7289, 0.1568], ["Al", 0.4419, 0.2223, 0.1298], ["O", 0.5734, 0.3453, 0.7717], ["O", 0.3293, 0.0159, 0.6013], ["O", 0.4909, 0.3099, 0.5043], ["O", 0.0279, 0.6932, 0.5373], ["Al", 0.8436, 0.8271, 0.3302], ["Al", 0.5368, 0.891, 0.6675], ["O", 0.3751, 0.4406, 0.6662], ["O", 0.4312, 0.8185, 0.739], ["O", 0.6001, 0.5412, 0.9835], ["O", 0.6922, 0.8249, 0.323], ["Al", 0.1686, 0.7217, 0.2227], ["Al", 0.0229, 0.0101, 0.9892], ["O", 0.4048, 0.0236, 0.3561], ["O", 0.9315, 0.8644, 0.7164], ["O", 0.3964, 0.3133, 0.2417], ["O", 0.3037, 0.6221, 0.7246], ["O", 0.7756, 0.3431, 0.3551], ["O", 0.8643, 0.5359, 0.4484], ["O", 0.3193, 0.1689, 0.0511], ["Al", 0.3803, 0.062, 0.9589], ["Al", 0.6365, 0.684, 0.9971], ["O", 0.7488, 0.4811, 0.7976], ["O", 0.5237, 0.0337, 0.695], ["O", 0.8969, 0.6186, 0.0594], ["O", 0.5185, 0.8811, 0.5118], ["O", 0.1071, 0.0377, 0.6882], ["O", 0.5181, 0.9147, 0.2175], ["P", 0.5269, 0.0241, 0.2856], ["O", 0.9878, 0.2802, 0.399], ["Al", 0.3791, 0.3192, 0.4074], ["Al", 0.1901, 0.5148, 0.3892], ["P", 0.5503, 0.6203, 0.417], ["O", 0.9061, 0.1028, 0.741], ["Al", 0.9665, 0.9884, 0.6361], ["O", 0.9958, 0.6723, 0.8446], ["O", 0.6316, 0.0355, 0.3618], ["Al", 0.5893, 0.5056, 0.8262], ["O", 0.7339, 0.2468, 0.8754], ["O", 0.3632, 0.5137, 0.1063], ["O", 0.1673, 0.3921, 0.7741], ["O", 0.9761, 0.263, 0.8496], ["O", 0.7923, 0.2907, 0.6303], ["O", 0.7216, 0.7141, 0.127], ["O", 0.1223, 0.8419, 0.296], ["P", 0.8295, 0.6441, 0.1678], ["O", 0.1631, 0.455, 0.2428], ["Al", 0.6656, 0.8272, 0.4825], ["Al", 0.1633, 0.172, 0.0653], ["Al", 0.3204, 0.4364, 0.2279], ["Al", 0.738, 0.3439, 0.7538], ["O", 0.5184, 0.3222, 0.0317], ["O", 0.6437, 0.6823, 0.4878], ["O", 0.6725, 0.8287, 0.6497], ["Al", 0.0337, 0.5992, 0.976], ["Al", 0.9759, 0.5546, 0.5397], ["O", 0.325, 0.7243, 0.9396], ["Al", 0.4244, 0.5772, 0.6392], ["O", 0.1446, 0.2318, 0.2143], ["O", 0.5292, 0.761, 0.0682], ["Al", 0.5894, 0.7868, 0.2146], ["O", 0.8927, 0.0759, 0.5277], ["O", 0.9706, 0.4831, 0.676], ["O", 0.4249, 0.4776, 0.8762], ["Al", 0.0627, 0.3749, 0.8959], ["Al", 0.3838, 0.9355, 0.4739], ["O", 0.5216, 0.6771, 0.3014], ["Al", 0.6874, 0.6979, 0.715], ["O", 0.1221, 0.3218, 0.0257], ["O", 0.8869, 0.0709, 0.9869], ["P", 0.3975, 0.0761, 0.7045], ["O", 0.5185, 0.1192, 0.1957], ["O", 0.851, 0.1668, 0.2855], ["P", 0.8836, 0.2862, 0.3097], ["O", 0.1093, 0.4719, 0.5116], ["Al", 0.7539, 0.4845, 0.3679], ["O", 0.7766, 0.5431, 0.2272], ["O", 0.9012, 0.7168, 0.2521], ["O", 0.3934, 0.1998, 0.695], ["Al", 0.2657, 0.623, 0.0397], ["O", 0.048, 0.2474, 0.6365], ["O", 0.0713, 0.0733, 0.3647], ["Al", 0.1884, 0.9259, 0.6272], ["Al", 0.9096, 0.0659, 0.376], ["O", 0.9648, 0.4808, 0.9115], ["O", 0.6929, 0.7097, 0.8634], ["O", 0.2625, 0.8471, 0.5046], ["Al", 0.0713, 0.9718, 0.2555], ["O", 0.0556, 0.8979, 0.5362], ["O", 0.0986, 0.0377, 0.1226], ["O", 0.1925, 0.5397, 0.9316], ["O", 0.5153, 0.1263, 0.9326], ["O", 0.6016, 0.5069, 0.3951], ["Al", 0.4744, 0.4608, 0.0179]]}, "run_times": ["r²SCAN and HSE06 on the channel's crystal in our DFT code (8 atoms): 44 s on 16 vCPUs (Intel Xeon).", "melt and quench of the insulator on the channel with PET-MAD, 10 runs (255 atoms): 787 to 2,068 s each on 16 vCPUs (AMD EPYC, Intel Xeon).", "r²SCAN relaxation of the stack in our DFT code, 10 runs (255 atoms): 232 to 495 s each on 16 vCPUs (AMD EPYC, Intel Xeon).", "melt, quench and vibrations of the glass with PET-MAD, on its energy's gradient, 6 runs (125 atoms): 3,792 to 4,442 s each on 4 vCPUs (AMD EPYC).", "r²SCAN relaxation of the glass in our DFT code, 6 runs (125 atoms): 90 to 235 s each on 16 vCPUs (AMD EPYC, Intel Xeon).", "levels of the glass in our DFT code, once with HSE06 and twice with dielectric-dependent PBE0, 6 runs (125 atoms): 140 to 369 s each on 16 vCPUs (AMD EPYC, Intel Xeon)."]}